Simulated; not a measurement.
{"formula": "Ba2Au3SnSb4", "space_group": "P-4m2", "property": "plasma frequency and Fermi velocity", "method": {"name": "r²SCAN+rVV10", "program": "The DFT code and BoltzTraP2 26.3.1", "known_error": "In our tests on 28 metals, its plasma frequencies missed the measured ones by 13% in the median and were mostly too high, most of all in the magnets Fe and FeSn, at 1.7 and 2.6 times the measured."}, "notes": ["BoltzTraP2 interpolated the bands from 195 irreducible k-points. The sums over the Fermi surface are at 300 K, without spin–orbit coupling. The plasma frequency is Drude's, unscreened. All electrons are taken to have one mean free path λ, which isn't calculated. Correlations that make electrons heavier are left out."], "structure": {"cell": {"a": 5.116, "c": 10.628}, "sites": [["Ba", "2g", 0, 0.5, 0.2549], ["Au", "1a", 0, 0, 0], ["Au", "2g", 0, 0.5, 0.6131], ["Sn", "1b", 0.5, 0.5, 0], ["Sb", "1c", 0.5, 0.5, 0.5], ["Sb", "1d", 0, 0, 0.5], ["Sb", "2g", 0, 0.5, 0.8707]], "relaxed_in": "r²SCAN+rVV10", "starting_structure": "a calculated one from the Alexandria database"}, "values": {"plasma_frequency_eV": 4.21, "rms_fermi_velocity_1e5_m_per_s": 8.15, "resistivity_times_mean_free_path_1e-16_ohm_m2": 25.7, "lowest_plasma_frequency_eV": 1.08, "highest_plasma_frequency_eV": 5.1, "resistivity_times_mean_free_path_along_best_axis_1e-16_ohm_m2": 18.0, "resistivity_times_mean_free_path_along_worst_axis_1e-16_ohm_m2": 177}, "ground_state": {"method": "r²SCAN+rVV10", "program": "dft", "energy_above_hull_meV_per_atom": 87, "magnetic_order": "none"}, "notes_on_the_results": {"notes": ["The plasma frequency is 5.10 eV in the ab plane and 1.08 along c, with a root mean square of 4.21. On their own k-mesh, these sums have 0.28 states per eV and atom at the Fermi level.", "The resistivity times λ is 18.0 × 10⁻¹⁶ Ω m² in the ab plane and 177 along c, with a harmonic mean of 25.7."]}, "run_times": {"this_property": ["r²SCAN+rVV10 single point with band energies, 5 runs (10 atoms, 192 k-points): from 16 s (bands at 90 k-points) to 1.9 min (bands at 320 k-points) on 16 vCPUs, summing to 4.1 min.", "BoltzTraP2, band interpolation and Boltzmann transport, 3 runs (10 atoms): from 5 s (4 bands, 40 irreducible k-points) to 5 s (5 bands, 195 irreducible k-points) on 4 vCPUs (Intel Xeon), summing to 15 s.", "Together these used 66 vCPU-minutes."]}}